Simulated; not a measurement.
{"formula": "HfMnGa2", "space_group": "Pnma", "property": "magnetic ground state among collinear orders", "method": {"name": "r²SCAN", "program": "dft", "known_error": "On metals of V to Ni other than oxides and halides in our tests, it told rightly whether a magnet has a net moment or is an antiferromagnet in 82 of 96, made strong magnets' net moments 14% too large on average, and gave moments to 13 of 22 that have no magnetic order. Its competing phases and elements may have used any of our builds. Put on one zero, their energies agreed within 0.13 meV per atom in nine of ten, but about one magnetic run in fifty ended in another state."}, "notes": ["The moments are spins alone, and a site's is that within a sphere whose radius is about 0.4 of its atom's shortest bond.", "A label such as Hf1 counts that element's sites, in the structure's order.", "The values with spin–orbit coupling rest on a further run, with no atom moved and the spins started along c. All the others leave it out.", "The polarisation is averaged over about 0.1 eV.", "Moments that are too large can reverse the polarisation's sign, as they do in iron.", "In our tests r²SCAN made most magnetic metals' net moments too large, a few by over half. A weak moment can be several times too large, and even a large one may not be real."], "caution": "Some of these results are doubtful; see the notes after them.", "values": {"magnetic_order": "ferrimagnetic", "kind_of_order_is_decided_in_this_method": true, "net_moment_μB_per_formula_unit": 1.04, "magnetisation_T": 0.19, "site_moments_μB": {"Hf1": [0.11, -0.26], "Hf2": [0.04, -0.09], "Mn1": 3.21, "Mn2": [3.14, -2.96], "Ga1": [0.0, -0.05], "Ga2": [0.03, -0.03], "Ga4": [0.0, -0.06], "Ga5": [0.02, -0.05]}, "spin_polarisation_at_fermi_level_percent": 0, "with_spin_orbit": {"sizes_of_spin_moments_μB": {"Hf": {"from": 0.04, "to": 0.26}, "Mn": {"from": 2.96, "to": 3.2}}, "net_spin_moment_μB_per_formula_unit": 1.04}, "without_it_on_the_same_k_points": {"sizes_of_spin_moments_μB": {"Hf": {"from": 0.04, "to": 0.26}, "Mn": {"from": 2.96, "to": 3.21}}, "net_spin_moment_μB_per_formula_unit": 1.04}, "list_of_orders": [{"order": "the ground state's order (spins opposed in half of the Mn1–Mn2 pairs at 2.66 Å, none of the Mn2–Mn2 pairs at 4.19 Å, none of the Mn1–Mn1 pairs at 4.23 Å, half of the Mn1–Mn2 pairs at 4.51 Å and none of the Mn1–Mn1 pairs at 6.80 Å)", "energy_meV_per_magnetic_atom": -13.2}, {"order": "spins opposed in half of the Mn1–Mn2 pairs at 2.66 Å, none of the Mn2–Mn2 pairs at 4.19 Å, none of the Mn1–Mn1 pairs at 4.23 Å, none of the Mn1–Mn2 pairs at 4.51 Å and half of the Mn1–Mn1 pairs at 6.80 Å", "energy_meV_per_magnetic_atom": -12.9}, {"order": "spins opposed in half of the Mn1–Mn2 pairs at 2.66 Å, none of the Mn2–Mn2 pairs at 4.19 Å, none of the Mn1–Mn1 pairs at 4.23 Å, half of the Mn1–Mn2 pairs at 4.51 Å and all of the Mn1–Mn1 pairs at 6.80 Å", "energy_meV_per_magnetic_atom": -10.2}, {"order": "parallel spins", "energy_meV_per_magnetic_atom": 0}, {"order": "spins opposed in all of the Mn1–Mn2 pairs at 2.66 Å, none of the Mn2–Mn2 pairs at 4.19 Å, none of the Mn1–Mn1 pairs at 4.23 Å, half of the Mn1–Mn2 pairs at 4.51 Å and half of the Mn1–Mn1 pairs at 6.80 Å", "energy_meV_per_magnetic_atom": 18.3}]}, "structure": {"cell": {"a": 10.1, "b": 8.443, "c": 9.081}, "sites": [["Hf", "4c", 0.18, 0.25, 0.1664], ["Hf", "8d", 0.0454, 0.5223, 0.6683], ["Mn", "4a", 0, 0, 0], ["Mn", "8d", 0.2498, 0.0005, 0.4183], ["Ga", "4c", 0.0979, 0.25, 0.8564], ["Ga", "4c", 0.1259, 0.25, 0.4843], ["Ga", "4c", 0.3824, 0.25, 0.9398], ["Ga", "4c", 0.3968, 0.25, 0.381], ["Ga", "8d", 0.1821, 0.5845, 0.171]], "relaxed_in": "r²SCAN", "starting_structure": "a calculated one from the Materials Project"}, "ground_state": {"method": "r²SCAN", "program": "dft", "energy_above_hull_meV_per_atom": 0}, "notes_on_the_results": {"notes": ["By their coarse meshes of k-points, the list's energies can be several meV off.", "Spins are opposed in half of the Mn1–Mn2 pairs at 2.63 Å.", "This is the lowest state found from 16 collinear starts. The list's distances and energies, per Mn, are from rougher runs with fewer k-points, on the structure relaxed from parallel spins. With the two compared states relaxed and with the full k-points, this state lies 36 meV per Mn below parallel spins. The list leaves out further states, from +5.0 up.", "By our own fit to the orders' energies, the couplings compete. So a non-collinear order, which this search leaves out, is likely to be lower.", "In its magnetic order, a distortion shifts atoms by up to 0.05 Å, which is averaged out in the structure that is given."]}}